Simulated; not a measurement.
{"formula": "C8H2O3Cl2", "space_group": "C2/c", "property": "band gap", "method": {"name": "HSE06, without phonons or spin–orbit coupling, but for the values that name the coupling", "program": "dft", "known_error": ""}, "values": {"band_gap_eV": 3.51, "gap_type": "direct", "valence_top_at": "Γ", "conduction_bottom_at": "Γ", "least_direct_gap_eV": 3.51, "band_gap_with_spin_orbit_eV": 3.51}, "structure": {"cell": {"a": 11.602, "b": 8.867, "c": 7.182, "beta": 90.82}, "sites": [["C", "8f", 0.0538, 0.2337, 0.2939], ["C", "8f", 0.0557, 0.4998, 0.7908], ["C", "8f", 0.0866, 0.0761, 0.3274], ["C", "8f", 0.1115, 0.3657, 0.3364], ["H", "8f", 0.196, 0.3681, 0.4026], ["O", "4e", 0, -0.0141, 0.25], ["O", "8f", 0.1675, 0.0207, 0.407], ["Cl", "8f", 0.1237, 0.3321, 0.8368]], "relaxed_in": "r²SCAN+rVV10", "starting_structure": "a measured one from the Crystallography Open Database"}, "ground_state": {"method": "r²SCAN+rVV10", "program": "dft", "energy_above_hull_meV_per_atom": 218, "band_gap_eV": 2.74, "magnetic_order": "none"}, "notes_on_the_results": {"notes": ["Spin–orbit coupling doesn't change the gap in r²SCAN on this structure, and so is taken not to change HSE06's.", "The remaining notes are on the crystal's structure and ground state.", "Its volume ends 8% smaller than in the measured structure from which it began. The calculation leaves out thermal and zero-point expansion."]}, "run_times": {"this_property": ["HSE06 single point with band energies (30 atoms, 36 k-points, bands at 3 k-points): 34 s on 16 vCPUs (AMD EPYC).", "r²SCAN single point (30 atoms, 30 k-points): 10 s on 4 vCPUs (AMD EPYC).", "r²SCAN single point (30 atoms, 128 k-points): 11 s on 16 vCPUs (AMD EPYC).", "r²SCAN single point with band energies, 2 runs (30 atoms, 30 k-points): 4 s (bands at 11 k-points) and 12 s (bands at 73 k-points) on 16 vCPUs (AMD EPYC).", "r²SCAN+SOC single point with band energies (30 atoms, 30 k-points, with a search for the band edges over many further k-points): 32 s on 16 vCPUs (AMD EPYC).", "Together these used 25 vCPU-minutes.", "Of these, the runs added for a study of the band edges with spin–orbit coupling (methods run: r²SCAN, r²SCAN+SOC) used 16 vCPU-minutes.", "A calculation may also rest on runs that weren't added for it."]}}